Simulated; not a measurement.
{"formula": "CoPtIrO6", "space_group": "P-31c", "property": "lattice thermal conductivity", "of": {"temperature_K": 300}, "method": {"name": "the phonons' Boltzmann equation with three-phonon, four-phonon and isotope scattering but none by electrons or spins, and wave-like tunnelling between branches, on forces from r²SCAN+U", "program": "The DFT code, phono3py 4.13 and FourPhonon 1.3, with our own scripts for the force constants", "known_error": "In our test on six metals, against the lattice's part in published calculations that have the electrons' scattering, three came within 15% and three were about 2 to 4 times too high, and four carbides and nitrides that we checked for their high values were 4 to 9 times too high."}, "notes": ["The conductivity is a mean over directions, for the perfect lattice as it is at 0 K, whether or not that survives to this temperature.", "The force constants were fitted to the forces in 78 randomly displaced supercells, without the long-range forces of Born charges, which need a gap.", "The forces are those of the ferrimagnetic state that was calculated, at 0 K. Heat that the spins carry is left out, and so is their scattering of phonons. That scattering would lower the lattice's part, above all where the spins are disordered.", "The strongest bonds set the cubic forces' share, which says little of a loosely held atom.", "The carriers' medians are weighted by the heat that each mode carries, and that of the free path needn't be the product of the other two. These medians follow whichever modes still carry the heat, so more scattering can raise them.", "The carriers' speed along a direction is only its part that way, and the figures that name no direction are of the mean.", "Branches are counted from the lowest at each wavevector.", "The phonons' mesh has 405 wavevectors, and a listed mode's share of the heat is that of all its equivalent wavevectors together. The modes nearest Γ also stand for the longer waves that the mesh misses, so their shares, and those of the lowest frequencies, depend on the mesh.", "Tunnelling between branches is in the conductivity, and is left out of the shares of the heat and of the medians.", "The crystal is taken as perfectly ordered, and any mixing of its elements on one kind of site, as in a solid solution, would usually lower the conductivity, and greatly if their masses differ widely.", "The heat capacity and the diffusivity too are the vibrations' alone.", "The supercells' electrons are smeared by 0.2 eV, which weakens any anomaly that comes from the Fermi surface.", "Wavevectors q are in the reciprocal axes of the conventional cell.", "The values leave out spin–orbit coupling.", "The remaining notes are on the crystal's structure and ground state.", "The magnetic orders were compared without spin–orbit coupling, which is strong on Ir, and can change which is lowest.", "r²SCAN+U can choose the wrong magnetic order, or give one to a crystal that really has none."], "caution": "Some of these results are doubtful; see the notes after them.", "values": {"conductivity_W_per_m_K": 10, "conductivity_by_axis_W_per_m_K": {"a": 13, "b": 13, "c": 6.0}, "isotopically_pure_conductivity_W_per_m_K": 10, "conductivity_in_100_nm_grains_W_per_m_K": 7.2, "conductivity_by_axis_within_one_100_nm_grain_W_per_m_K": {"a": 8.7, "b": 8.7, "c": 4.3}, "frequency_below_which_heat_is_carried_in_100_nm_grains_cm-1": {"50%": 91, "90%": 210}, "percent_of_heat_by_the_lowest_three_branches_in_100_nm_grains": 45, "lattice_thermal_diffusivity_mm2_per_s": 3.7, "isochoric_heat_capacity_MJ_per_m3_K": 2.83, "heat_carriers": {"median_free_path_nm": 31, "median_speed_km_per_s": 2.5, "median_lifetime_ps": 12, "percent_of_heat_capacity_that_carries_half_the_heat": 2.4}, "heat_carriers_along_the_best_direction": {"median_speed_km_per_s": 1.9, "median_lifetime_ps": 13, "percent_of_heat_capacity_that_carries_half_the_heat": 1.4}, "heat_carriers_along_the_worst_direction": {"median_speed_km_per_s": 1.5, "median_lifetime_ps": 11, "percent_of_heat_capacity_that_carries_half_the_heat": 1.1}, "frequency_below_which_heat_is_carried_cm-1": {"50%": 81, "90%": 174}, "percent_of_heat_by_frequency_cm-1": {"0 to 50": 25, "50 to 100": 42, "100 to 150": 19, "150 to 200": 5, "200 to 250": 1, "250 to 300": 2, "over 300": 4}, "percent_of_heat_by_branch": {"1": 16, "2": 23, "3": 16, "4": 8, "5": 10, "6": 7, "7 to 54": 20}, "modes_that_carry_the_most_heat": [{"branch": 1, "at": "q = (1/9, 0, 1/5)", "equivalent_wavevectors": 12, "frequency_cm-1": 27, "speed_km_per_s": 2.6, "lifetime_ps": 78, "percent_of_heat": 5.1}, {"branch": 3, "at": "q = (1/9, 0, 0)", "equivalent_wavevectors": 6, "frequency_cm-1": 46, "speed_km_per_s": 5.4, "lifetime_ps": 26, "percent_of_heat": 4.4}, {"branch": 2, "at": "q = (1/9, 0, 0)", "equivalent_wavevectors": 6, "frequency_cm-1": 27, "speed_km_per_s": 3.2, "lifetime_ps": 71, "percent_of_heat": 4.2}, {"branch": 3, "at": "q = (1/9, 0, 1/5)", "equivalent_wavevectors": 12, "frequency_cm-1": 57, "speed_km_per_s": 5.0, "lifetime_ps": 11, "percent_of_heat": 2.7}, {"branch": 3, "at": "q = (0, 0, 1/5)", "equivalent_wavevectors": 2, "frequency_cm-1": 31, "speed_km_per_s": 3.9, "lifetime_ps": 76, "percent_of_heat": 2.2}, {"branch": 2, "at": "q = (1/9, 1/9, 0)", "equivalent_wavevectors": 6, "frequency_cm-1": 42, "speed_km_per_s": 3.1, "lifetime_ps": 46, "percent_of_heat": 1.8}, {"branch": 2, "at": "q = (1/9, 0, 1/5)", "equivalent_wavevectors": 12, "frequency_cm-1": 31, "speed_km_per_s": 3.3, "lifetime_ps": 17, "percent_of_heat": 1.8}, {"branch": 5, "at": "q = (2/9, 0, 1/5)", "equivalent_wavevectors": 12, "frequency_cm-1": 94, "speed_km_per_s": 4.5, "lifetime_ps": 12, "percent_of_heat": 1.7}], "heat_capacity_weighted_anharmonic_linewidth_percent_of_frequency": 0.95, "cubic_forces_at_classical_thermal_displacements_percent_of_harmonic": 14, "four_phonon_percent_of_heat_carrying_phonons_scattering": 5, "tunnelling_percent_of_conductivity": 3}, "structure": {"cell": {"a": 5.111, "c": 8.663}, "sites": [["Co", "2b", 0, 0, 0], ["Pt", "2c", "1/3", "2/3", 0.25], ["Ir", "2d", "2/3", "1/3", 0.25], ["O", "12i", 0.008, 0.3535, 0.6286]], "relaxed_in": "r²SCAN+U (U = 2.3 eV on Co)", "starting_structure": "a calculated one from the Alexandria database"}, "ground_state": {"method": "r²SCAN+U", "program": "dft", "energy_above_hull_meV_per_atom": 97, "magnetic_order": "ferrimagnetic"}, "notes_on_the_results": {"notes": ["In r²SCAN+U the crystal has no gap, or one of under 0.1 eV. Heat that electrons carry, which is most of a good metal's, is left out, and so is their scattering of phonons. In our test, InAs, InSb and black phosphorus, whose calculated gaps are under 0.1 eV, came within 13% of their measured conductivities. Cu, TiC and θ-TaN came within 15% of the lattice's part in published calculations that have that scattering, but W was 4 times as high. Al was about 2 to 3.5 times as high as published even without it. TiN, HfN, TaC and NbC, which were checked for their high values, were 4 to 9 times as high as published lattice parts.", "The conductivity would be 6% higher without four-phonon scattering, and unchanged in the relaxation-time approximation.", "Our own correction for the longest sound waves, which phono3py's mesh samples poorly, gives 9% of the conductivity.", "The grains' walls are taken to scatter every phonon. The conductivity in grains includes 0.31 W/(m K) of tunnelling, which was calculated again with the walls' scattering added to the modes' widths. The values by axis within one grain include tunnelling.", "By the fitted force constants, the lowest optical mode at Γ is 72 cm⁻¹, moving the atoms mostly perpendicular to c, with 42% of its kinetic energy on Pt, 41% on Ir and 16% on O; and the lowest mode of the waves that double the cell, at A, is 49 cm⁻¹, moving the atoms mostly perpendicular to c, with 38% of its kinetic energy on Pt, 37% on Ir and 17% on O. A mode can be low because its atoms are heavy, so these shares needn't show which atom is held most loosely.", "A separate calculation of its harmonic spectrum, by frozen waves, found no imaginary mode at its own wavevectors.", "The remaining notes are on the crystal's structure and ground state.", "The Co and Ir ions lie on a symmetry axis and, by a rough count from the net moment, may have their d level partly filled, and no run started from a Jahn–Teller distortion that alternates from ion to ion. So r²SCAN+U could have missed a gap that needs such a distortion, or an order of the orbitals or charges.", "The crystal comes out as a metal with its U, which suits insulators: a U favours moments, and an order of charges or orbitals that would open a gap can be missed.", "Spin–orbit coupling takes the ground state's density of states at the Fermi level from 0.15 to 0.21 per eV per atom."]}, "run_times": {"this_property": ["Drawing of randomly displaced supercells: 2 s on 4 vCPUs (AMD EPYC).", "r²SCAN+U single point, 82 runs (spin-polarised): from 48 s (54 atoms, 3×3×3 k-mesh) to 12 min (90 atoms, 48 k-points) on 16 vCPUs, summing to 3.4 h.", "phono3py and FourPhonon, phonon Boltzmann transport with three-phonon scattering and randomly sampled four-phonon processes, after a fit of force constants to given forces (18 atoms, 405 three-phonon q-points): 4.0 min on 16 vCPUs (AMD EPYC).", "Together these used 55 vCPU-hours."]}}